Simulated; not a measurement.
{"formula": "La5GeS5", "space_group": "C2/m", "property": "optical response and colour of a metal", "method": {"name": "r²SCAN+rVV10", "program": "dft", "known_error": "In our tests on 21 metals, its reflectance near 633 nm missed the measured one by 4 percentage points in the median, but by 19 to 28 in copper, TiN and AuAl₂, and in an earlier test by 38 in VN."}, "notes": ["The spectrum is that of independent particles, without local fields or spin–orbit coupling. The free electrons' damping isn't calculated, but taken as 0.1 eV. The transitions between bands are smeared by 0.1 eV, and their lifetimes, which would smooth peaks and dips, are left out.", "A reflectance is a flat surface's at normal incidence, and the colour is that of its mirror reflection in daylight. They and ε are means over polarisations. The film is free-standing and has that mean ε, and the sunlight is AM1.5G. The sphere is far smaller than the wavelength, and a value for a range is a mean over photon energy. The dip is the lowest clear local minimum from 390 to 750 nm, and its place is only rough.", "r²SCAN+rVV10 misplaces the f levels of La, so the transitions from or to them are unreliable.", "The lowest plasmon is taken as the first energy at which ε₁ rises through zero with an ε₂ under 2, or under 5 if that zero is sharp. The strongest peak of energy loss can lie far higher. Over 8 eV ε₁ often grazes zero, so the plasmon can be many eV wide, and another zero could have counted. Its energy hasn't been tested against measurement."], "values": {"unscreened_plasma_energy_of_free_electrons_eV": 2.44, "least_unscreened_plasma_energy_over_polarisations_eV": 2.08, "polarisation_of_plasmon_and_onset": "in the direction in which the crystal conducts best", "lowest_plasmon_eV": 10.97, "interband_onset_eV": null, "reflectance_percent": {"450 nm": 21, "550 nm": 19, "633 nm": 20, "650 nm": 21}, "permittivity_at_633_nm": {"ε1": 4.2, "ε2": 3.8}, "dip_in_reflectance": {"wavelength_nm": 540, "reflectance_percent": 19}, "interband_ε2": {"0.5 eV": 1.6, "0.75 eV": 2.9, "1 eV": 2.7, "1.25 eV": 4.0, "1.5 eV": 4.6, "2 eV": 3.6, "3 eV": 3.3, "5 eV": 6.3}, "colour_CIELAB": {"L*": 51, "a*": 3, "b*": -4, "C*": 5}, "sunlight_absorbed_by_an_opaque_piece_percent": 75, "daylight_through_a_10_nm_film_percent": 71, "width_of_hyperbolic_range_eV": 0.0, "absorption_of_a_small_sphere_in_water_um2_per_um3": {"400 to 700 nm": 9.5, "700 to 1350 nm": 7.5}, "mean_interband_ε2_from_800_to_2500_nm": 3.2}, "structure": {"cell": {"a": 13.336, "b": 5.916, "c": 8.45, "beta": 108.44}, "sites": [["La", "2a", 0, 0, 0], ["La", "4i", 0.3342, 0, 0.6623], ["La", "4i", 0.3391, 0, 0.1769], ["Ge", "2b", 0, 0.5, 0], ["S", "2d", 0, 0.5, 0.5], ["S", "4i", 0.1715, 0, 0.3303], ["S", "4i", 0.1752, 0, 0.8463]], "relaxed_in": "r²SCAN+rVV10", "starting_structure": "a calculated one from the Alexandria database"}, "ground_state": {"method": "r²SCAN+rVV10", "program": "dft", "energy_above_hull_meV_per_atom": 80, "magnetic_order": "none"}, "notes_on_the_results": {"notes": ["The free electrons' plasma energy is 2.44 eV (2.8 along b, 2.4 at 53° from c and 2.1 at 35° from a). The plasmon is given for light polarised in the direction in which the crystal conducts best. That polarisation's ε₁ first rises through zero at 0.86 eV, but with an ε₂ of 2.7 that is too damped to count as a plasmon. With such a loss a zero counts only if its width is under a fifth of its energy, and this one's width is 0.19 eV, which depends on the assumed damping. The lowest zero that is sharp, or has little loss, is the plasmon at 10.97 eV.", "Up to 8 eV, the mean ε₂ of the transitions between bands has local peaks of 4.7 at 1.6 eV and 7.7 at 5.7 eV. For light polarised in the direction in which the crystal conducts best, the ε₂ of the transitions between bands is already over 1 at 0.3 eV, the lowest energy that is looked at, so no onset is given. But it falls under 1 higher up. Counting only energies below 5 eV, it stays there longest from 0.58 eV, and that stretch ends at 0.78 eV. A clear window, in which it stays under 1 just above the plasmon, is looked for only where the plasmon lies under 5 eV.", "At 633 nm, depending on the polarisation, the reflectance runs from 19 to 22%, a contrast of 3 points.", "Between 0.5 and 5 eV, a small sphere of it in water absorbs with its most prominent peak at 0.77 eV, where its cross-section for each volume is 24 μm² per μm³ and ε is −3.6 + 2.3i for the polarisation that absorbs most. By 5 eV that cross-section has risen further, to 31. The sphere's plasmon needs ε₁ near −3.5 and a small ε₂.", "From 0.59 eV to 0.91 eV, ε₁ is negative for one polarisation and positive for another, and that is the widest of several such stretches. But to count as hyperbolic it has to be larger in size than ε₂ in both, and no such range is 0.05 eV wide. Within that stretch it comes nearest at 0.68 eV, where ε is −7.3 + 3.0i at 47° from a and 4.2 + 6.0i at 28° from c."]}, "run_times": {"this_property": ["r²SCAN+rVV10 single point with independent-particle optics (11 atoms, 200 k-points, 100-point k-mesh for the optics, 197 bands, k·p interpolation between the k-points): 58 s on 16 vCPUs (AMD EPYC)."]}}